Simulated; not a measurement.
{"formula": "ScCuIn2", "space_group": "I4/mmm", "property": "electric field gradients and quadrupole couplings", "method": {"name": "r²SCAN", "program": "dft", "known_error": "In our tests on 74 crystals, 83 quadrupole couplings of various elements lay typically 10% from the measured ones, and within 25% four times in five, though small ones can be far off."}, "notes": ["The gradients are for atoms at rest. Vzz is the tensor's principal value of largest size. A coupling is the size of eQVzz/h, for the isotope's tabulated quadrupole moment Q (Stone, IAEA, INDC(NDS)-0833, 2021). A site's number counts its element's sites in the structure's order.", "Spin–orbit coupling is left out, which can move the gradients at and beside In. In our tests it moved some heavy elements' by next to nothing, and Bi's in Bi₂Se₃ by over half.", "At Sc, In1 and In2, a coarser mesh of k-points may change the gradient by up to a quarter, or by 0.04 × 10²¹ V/m² where it is small."], "caution": "Some of these results are doubtful; see the notes after them.", "values": {"sites": {"Sc": {"Vzz_1e21_V_per_m2": 0.57, "asymmetry": 0.0, "isotope": "45Sc", "quadrupole_coupling_size_MHz": 3.02, "highest_NQR_line_MHz": 0.647}, "Cu": {"Vzz_1e21_V_per_m2": 0.12, "asymmetry": 0.0, "Vzz_axis": "along c", "isotope": "63Cu", "quadrupole_coupling_size_MHz": 0.641, "highest_NQR_line_MHz": 0.32}, "In1": {"Vzz_1e21_V_per_m2": 9.79, "asymmetry": 0.95, "isotope": "115In", "quadrupole_coupling_size_MHz": 183, "highest_NQR_line_MHz": 28.1}, "In2": {"Vzz_1e21_V_per_m2": 9.13, "asymmetry": 0.0, "isotope": "115In", "quadrupole_coupling_size_MHz": 171, "highest_NQR_line_MHz": 28.4}}}, "structure": {"cell": {"a": 4.445, "c": 15.712}, "sites": [["Sc", "4e", 0, 0, 0.1372], ["Cu", "4d", 0, 0.5, 0.25], ["In", "4c", 0, 0.5, 0], ["In", "4e", 0, 0, 0.3465]], "relaxed_in": "r²SCAN", "starting_structure": "a calculated one from the Alexandria database"}, "ground_state": {"method": "r²SCAN", "program": "dft", "energy_above_hull_meV_per_atom": 11, "magnetic_order": "none"}, "notes_on_the_results": {"notes": ["At Cu, a coarser mesh of k-points changes the gradient by 31%.", "By Löwdin's projections, Cu's d orbitals hold 9.74 electrons, and dxy + dx²−y² − (dxz + dyz)/2 − dz² is +0.01, with z along the axis of Vzz. These counts move charge from anions to cations, so they compare only between sites with like neighbours, and to about 0.03 electron. A positive imbalance makes Vzz more positive, but uneven p orbitals, which aren't counted, often outweigh it.", "Where the asymmetry is near 1, Vzz's sign and axis say little."]}, "run_times": {"this_property": ["r²SCAN single point with electric field gradients (8 atoms, 2,700 k-points): 14 s on 16 vCPUs (AMD EPYC).", "r²SCAN single point with electric field gradients (8 atoms, 1,200 k-points): 22 s on 4 vCPUs (AMD EPYC).", "r²SCAN single point (8 atoms, 576 k-points): 19 s on 4 vCPUs (AMD EPYC).", "Together these used 6.5 vCPU-minutes."]}}